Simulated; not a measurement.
{"formula": "V3Fe4", "space_group": "R-3", "property": "plasma frequency and Fermi velocity", "method": {"name": "r²SCAN", "program": "The DFT code and BoltzTraP2 26.3.1", "known_error": "In our tests on 28 metals, its plasma frequencies missed the measured ones by 13% in the median and were mostly too high, most of all in the magnets Fe and FeSn, at 1.7 and 2.6 times the measured."}, "notes": ["The sums over the Fermi surface are at 300 K, without spin–orbit coupling. The plasma frequency is Drude's, unscreened. All electrons are taken to have one mean free path λ, which isn't calculated. Correlations that make electrons heavier are left out.", "These are the figures of the magnetic order that is given, and can change much with that order.", "The remaining notes are on the crystal's structure and ground state.", "r²SCAN puts the magnetic metals Cr, Fe and Co too low in energy beside many of their compounds, so one that has been made can seem unstable, most of all where that element is among its competing phases.", "r²SCAN can give a metal moments that are too large, or that the real one lacks, and can choose the wrong order."], "caution": "Some of these results are doubtful; see the notes after them.", "structure": {"cell": {"a": 10.939, "c": 5.066}, "sites": [["V", "18f", 0.0463, 0.2356, 0.1707], ["Fe", "3a", 0, 0, 0], ["Fe", "3b", 0, 0, 0.5], ["Fe", "18f", 0.0478, 0.2389, 0.6677]], "relaxed_in": "r²SCAN", "starting_structure": "a calculated one from the Alexandria database"}, "values": {"plasma_frequency_eV": 3.59, "rms_fermi_velocity_1e5_m_per_s": 3.02, "resistivity_times_mean_free_path_1e-16_ohm_m2": 12.7, "lowest_plasma_frequency_eV": 3.45, "highest_plasma_frequency_eV": 3.87, "resistivity_times_mean_free_path_along_best_axis_1e-16_ohm_m2": 10.8, "resistivity_times_mean_free_path_along_worst_axis_1e-16_ohm_m2": 14.0, "spin_polarisation_of_current_percent": 0}, "ground_state": {"method": "r²SCAN", "program": "dft", "energy_above_hull_meV_per_atom": 45, "magnetic_order": "ferrimagnetic"}, "notes_on_the_results": {"notes": ["The plasma frequency is 3.45 eV in the ab plane and 3.87 along c, with a root mean square of 3.59.", "The resistivity times λ is 14.0 × 10⁻¹⁶ Ω m² in the ab plane and 10.8 along c, with a harmonic mean of 12.7.", "The mean plasma frequency is 2.54 eV for the majority spin and 2.54 eV for the minority spin, which add in squares. In these sums the two spins have 0.40 and 0.28 states per eV and atom, with root-mean-square velocities of 2.78 and 3.34 × 10⁵ m/s. With one relaxation time, the current's spin polarisation is 0%.", "A check of the slopes at some points suggests that the interpolation makes the plasma frequency about 4% too low."]}, "run_times": {"this_property": ["r²SCAN single point with band energies, 70 runs (14 atoms, 640 k-points, spin-polarised): from 31 s (bands at 308 k-points) to 88 s (bands at 359 k-points) on 16 vCPUs, summing to 55 min.", "BoltzTraP2, band interpolation and Boltzmann transport, 4 runs (14 atoms, 25 bands): from 5 s (86 irreducible k-points) to 29 s (1,850 irreducible k-points) on 4 vCPUs (AMD EPYC), summing to 52 s.", "BoltzTraP2, band interpolation and Boltzmann transport, 2 runs (14 atoms, 25 bands): 79 s (4,892 irreducible k-points) and 13 min (14,692 irreducible k-points) on 32 vCPUs (Intel Xeon).", "Together these used 23 vCPU-hours."]}}